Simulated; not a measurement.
{"what": "Modifying a surface, as before an etch: S replaced by 2 O, on a monolayer of MoS₂", "coverage": "16 exchanges in the cell, which is 11.5 per nm², or 1 for each (1×1) cell of the unreconstructed face", "series": "The coverage changes, through 1, 4, 8, 12 and 16 in the cell.", "method": "Plane-wave PAW DFT in our DFT code, with a smooth cutoff centred on 570 eV, a Γ-centred 3×3 mesh, a dipole correction, and Gaussian smearing of 0.02 eV, extrapolated to zero. Slabs and gases were relaxed in r²SCAN+rVV10. RPBE, rev-vdW-DF2 and HSE06 are single points on the r²SCAN+rVV10 structures and lattice, and of those only rev-vdW-DF2 has dispersion. The cell keeps the untreated lattice, so a modified layer can be strained. Energies have no zero-point, thermal or spin–orbit terms, and none is a barrier. Each slab's energy had a search for lower electronic states, spin-polarised ones included (a lighter one in HSE06). Each gas is the lowest of a few shapes, in each functional's own lowest spin, which needn't be the measured ground state.", "starting_surface": "Mo₁₆S₃₂, over 139.5 Å². The sheet has the bulk crystal's lattice, and its lowest plane of atoms is held.", "search": "Basin hopping with short anneals, on the learned potentials PET-MAD-XS and PET-MAD-S (1.6), which have no spin, tried 34,861 structures, with the added atoms on the surface, in its bonds and beneath it. From the lowest, 200 more were tried on another learned potential. The surface's own atoms could move, but none was added or lost beyond the exchange, which fixes only the net composition. A structure didn't count if a molecule had come off, if two like added atoms had bonded, if one lay among the held atoms, or if it stood over 6 Å above the starting top. DFT calculated 18 of them and relaxed 8, with PET-MAD-S choosing the optimiser's steps. The lowest in this cell needn't be the real surface's form, nor one that it can reach.", "known_errors": "This surface's values haven't been checked against measurements. On elemental metals, r²SCAN+rVV10 overbound 14 measured adatoms by a mean 12% of their bonds (0.41 eV), and RPBE erred by 5%. Against nine measured enthalpies of reactions among main-group gases, the bare electronic energies were off by a mean 2% (0.16 eV) in r²SCAN+rVV10, 8% in RPBE, 5% in rev-vdW-DF2 and 2% in HSE06. Against four of tungsten's fluorides, which also lack spin–orbit coupling, r²SCAN+rVV10 overbound by a mean 7% (0.9 eV). Removal energies haven't been checked against measurements, and aren't etch rates. They can jump by several eV between coverages, with how well the hole heals. Of about 1,600 whose remaining atoms another calculation also reached, a fifth were over 10% lower with the rest in its lowest known form. RPBE's removal energies can be far below the others'. In one test each on Si, TiN and HfO₂, relaxing the slabs in RPBE at its own volume raised them by 1, 5 and 19% (up to 0.65 eV), which closed under a fifth of that difference. A second search, twice as hard and from another seed, ended over 0.05 eV a cell above or below the first in 3 of 78 plain overlayers, and in 33 of 76 rebuilt layers. Those 33 differed by a median 3% of the mean reaction energy (0.04 eV), and four by over 10%. On the same structures and one k-point, VASP differed from our DFT code by a mean 0.7% in both 173 reaction energies (0.01 eV) and 100 removal energies (0.03 eV). Lower structures can still have been missed. A rebuilt layer's shift of levels depends on the structure that its search ended in, which all the methods share. In 76 such layers a second search moved it by a mean 22% (0.24 eV) in r²SCAN+rVV10, and by up to 2 eV, with a change of sign. It moved 78 plain overlayers' shifts by a mean 4%, and seven of those by 0.05 to 0.5 eV.", "lowest_structure_in_r²SCAN+rVV10": "Back bonds broken in the cell, besides those of the atoms that were exchanged: 24. Added atoms that lie beneath a neighbour: 12. Atoms other than H, N, O, S and halogens that lie over 1.2 Å from the starting places that they best match: 8 Mo (up to 3.7 Å; 8 lifted by over 1.5 Å, and at most 2.8). With so many moved, another matching of the atoms could give far fewer broken and new bonds.", "reaction_energies_eV (negative is downhill)": [{"reaction": "S(surface) + 2 H₂O(g) → 2 O(surface) + H₂S(g) + H₂(g)", "mean_from_the_starting_surface": {"r²SCAN+rVV10": 2.2, "RPBE": 2.11, "rev-vdW-DF2": 2.15, "HSE06": 2.86}, "methods_on_its_sign": "they agree", "mean_from_12_to_16_in_the_cell": {"r²SCAN+rVV10": 1.55, "RPBE": 0.48, "rev-vdW-DF2": 1.37, "HSE06": 2.21}}, {"reaction": "S(surface) + O₂(g) → 2 O(surface) + 1/2 S₂(g)", "mean_from_the_starting_surface": {"r²SCAN+rVV10": -1.95, "RPBE": -1.85, "rev-vdW-DF2": -1.93, "HSE06": -1.43}, "methods_on_its_sign": "they agree"}], "taking_off_an_atom": {"about": "The energy to take one atom of the surface into the gas, alone or with ligands from within 5 Å. PET-MAD-S ranked up to 12 unlike atoms that have enough within that reach, mostly with only their own and the nearest others, and DFT relaxed what the easiest of those left behind. That had no further search, so each value is an upper bound on its reaction's energy in this cell. A lone atom was taken from a modified site. Bonds and moves are net changes, since a like atom can drop into the hole. Only these products were tried.", "from_this_surface": [{"leaves_as": "MoO₃(g)", "its_unpaired_electrons_in_r²SCAN+rVV10": 0, "energy_eV": {"r²SCAN+rVV10": 6.06, "RPBE": 3.77, "rev-vdW-DF2": 5.53, "HSE06": 4.94}, "methods_on_the_sign": "they agree", "bonds_cut": {"Mo–O": 3}, "its_ligands": "It had 3 of its 3 ligands already.", "atoms_tried": 3, "largest_move_of_the_rest_Å": 0.59}], "from_the_starting_surface": [{"leaves_as": "S(g)", "its_unpaired_electrons_in_r²SCAN+rVV10": 2, "energy_eV": {"r²SCAN+rVV10": 6.11, "RPBE": 5.17, "rev-vdW-DF2": 6.06, "HSE06": 5.93}, "methods_on_the_sign": "they agree", "bonds_cut": {"Mo–S": 3}, "atoms_tried": 1, "largest_move_of_the_rest_Å": 0.07}]}, "the_modified_layer": {"about": "All in r²SCAN+rVV10, as means over each group. For the surface's own atoms, two numbers are the values before and after the modification. Bonds are judged by distance. A back bond joins two of the starting surface's atoms, other than H and terminal groups, and counts as broken once it's 25% longer or another atom has gone into it. ICOHP (more negative for a stronger covalent bond, and not a bond energy) and the bond order ICOBI come from our DFT code's own, still provisional projection, and compare only between bonds of the same elements. Bader's charges are left out where their basins are in doubt. Löwdin's depend on the projection, and show only trends.", "added_atoms": [{"atoms": "12 O, bonded to 2 Mo, with at least one of those over 0.6 Å above it", "height_over_those_Å": 0.05, "Bader_charge_e": -1.08, "Löwdin_charge_e": -0.67, "O–Mo": {"length_Å": 1.949, "range_Å": [1.83, 2.11], "ICOHP_eV": -5.36, "ICOBI": 0.75}}, {"atoms": "12 O, bonded to 2 Mo", "height_over_those_Å": 0.73, "Bader_charge_e": -1.03, "Löwdin_charge_e": -0.67, "O–Mo": {"length_Å": 1.976, "range_Å": [1.76, 2.28], "ICOHP_eV": -5.32, "ICOBI": 0.76}}, {"atoms": "8 O, bonded to 1 Mo", "height_over_those_Å": 1.13, "Bader_charge_e": -0.72, "Löwdin_charge_e": -0.36, "O–Mo": {"length_Å": 1.667, "ICOHP_eV": -11.7, "ICOBI": 1.93}}], "lowest_and_highest_added_atom_over_the_starting_top_Å": [-0.76, 2.27], "mean_distance_to_the_nearest_like_added_atom_Å": {"O": 2.67}, "the_surface's_atoms": [{"atoms": "4 Mo, bonded to 2 O of the added atoms", "rise_Å": -0.28, "Bader_charge_e": [1.33, 2.04], "change_of_Löwdin_charge_e": 0.6, "back_bonds_an_atom": {"before": 6.0, "kept": 3.0, "lost_in_the_exchange": 3.0}, "kept_back_bonds": {"to": "S", "length_Å": [2.403, 2.242], "ICOHP_eV": [-3.46, -5.7], "ICOBI": [0.652, 1.257]}}, {"atoms": "4 Mo, bonded to 3 O of the added atoms", "rise_Å": -0.15, "Bader_charge_e": [1.33, 2.1], "change_of_Löwdin_charge_e": 0.7, "back_bonds_an_atom": {"before": 6.0, "kept": 3.0, "lost_in_the_exchange": 3.0}, "kept_back_bonds": {"to": "S", "length_Å": [2.403, 2.323], "ICOHP_eV": [-3.46, -5.08], "ICOBI": [0.652, 1.211]}}, {"atoms": "4 lifted Mo, bonded to 4 O of the added atoms", "rise_Å": 2.8, "Bader_charge_e": [1.33, 2.72], "change_of_Löwdin_charge_e": 1.29, "back_bonds_an_atom": {"before": 6.0, "kept": 0.0, "broken": 3.0, "lost_in_the_exchange": 3.0}}, {"atoms": "4 lifted Mo, bonded to 5 O of the added atoms", "rise_Å": 2.27, "Bader_charge_e": [1.33, 2.76], "change_of_Löwdin_charge_e": 1.3, "back_bonds_an_atom": {"before": 6.0, "kept": 0.0, "broken": 3.0, "lost_in_the_exchange": 3.0}}], "broken_back_bonds_in_the_cell": 24}, "levels_eV": {"about": "The edges are the highest filled and lowest empty levels on the mesh, from the vacuum over the top face.", "edges": {"r²SCAN+rVV10": {"before": {"whole_slab": [-6.16, -4.4]}, "after": {"whole_slab": [-7.23, -6.3]}}, "HSE06": {"before": {"whole_slab": [-6.38, -4.23]}, "after": {"whole_slab": [-7.61, -6.16]}}}, "rise_of_the_vacuum_level_over_the_held_atoms'_potential": {"r²SCAN+rVV10": 0.56, "RPBE": 0.52, "rev-vdW-DF2": 0.6, "HSE06": 0.65}}, "other_structures": {"others_that_r²SCAN+rVV10_relaxed_to_within_0.01_to_0.2_eV_a_cell": 1, "some_with_other_sites_or_bonds (which needn't be the next lowest)": [{"r²SCAN+rVV10_energy_above_this_one_eV_a_cell": 0.24, "added_atoms": "12 O bonded to 1 Mo; 12 O bonded to 2 Mo, with at least one of those over 0.6 Å above it; 4 O bonded to 2 Mo; 4 O bonded to 3 Mo, with at least one of those over 0.6 Å above it. Broken bonds of the surface's own: 24."}]}, "structure": {"about": "Relaxed in r²SCAN+rVV10, in Cartesian Å, and without its 0 deepest atoms.", "cell": [[12.693, 0.0, 0.0], [-6.346, 10.992, 0.0], [0.0, 0.0, 23.0]], "added": ["O -1.57 3.69 7.39", "O -1.57 9.19 7.39", "O 4.77 9.19 7.39", "O 4.78 3.69 7.39", "O 6.77 1.04 7.08", "O 6.78 6.54 7.08", "O 0.43 6.54 7.08", "O 0.43 1.04 7.07", "O 9.47 1.54 6.91", "O -3.23 7.04 6.91", "O 3.12 7.04 6.91", "O 3.12 1.54 6.91", "O 8.55 4.42 6.48", "O 2.20 9.91 6.48", "O 2.20 4.42 6.48", "O -4.15 9.91 6.48", "O 8.11 2.08 4.84", "O 8.11 7.58 4.84", "O 1.76 7.58 4.84", "O 1.76 2.08 4.84", "O 6.50 5.25 4.72", "O 0.16 10.75 4.72", "O 0.16 5.25 4.71", "O -6.19 10.75 4.71", "O 10.68 3.14 4.67", "O -2.01 8.64 4.67", "O 4.33 8.63 4.67", "O 4.33 3.14 4.67", "O 3.57 5.76 4.36", "O -2.78 5.76 4.36", "O 9.91 0.26 4.36", "O 3.56 0.26 4.36"], "others": ["Mo 9.91 3.15 6.37", "Mo -2.78 8.65 6.37", "Mo 3.57 8.65 6.36", "Mo 3.57 3.15 6.36", "Mo 7.74 6.01 5.83", "Mo 7.74 0.51 5.83", "Mo 1.40 6.01 5.83", "Mo 1.40 0.51 5.83", "Mo 5.07 4.67 3.41", "Mo -1.28 4.67 3.41", "Mo -1.28 10.17 3.41", "Mo 5.06 10.17 3.41", "Mo 2.94 7.29 3.29", "Mo 9.29 1.80 3.29", "Mo -3.40 7.29 3.29", "Mo 2.94 1.79 3.28", "S 7.93 6.41 2.01", "S 7.93 0.92 2.01", "S 6.35 3.67 2.01", "S 4.76 6.41 2.01", "S 9.52 3.67 2.01", "S -1.59 6.41 2.01", "S 0.00 9.16 2.01", "S 3.17 9.16 2.01", "S 1.59 6.41 2.01", "S -3.17 9.16 2.01", "S 6.35 9.16 2.01", "S 3.17 3.67 2.01", "S 4.76 0.92 2.01", "S 11.10 0.92 2.01", "S 0.00 3.67 2.01", "S 1.59 0.92 2.00"]}, "run_times": ["r²SCAN+rVV10 relaxation of the starting surface in our DFT code, with other functionals' single points (48 atoms): 445 s on 16 vCPUs (AMD EPYC).", "r²SCAN+rVV10 relaxations of a gas in our DFT code, with other functionals' single points, 7 runs (1 to 4 atoms): 29 to 800 s each on 8 vCPUs (AMD EPYC).", "relaxations with the treatment undone, on the learned potential PET-MAD-S (1.6): 35 s on 16 vCPUs (Intel Xeon Platinum 8488C).", "r²SCAN+rVV10 relaxations of the surfaces that products leave behind, in our DFT code, with other functionals' single points, 2 runs (47 to 60 atoms): 593 to 1,182 s each on 16 vCPUs (AMD EPYC).", "HSE06 single points in our DFT code, from r²SCAN+rVV10's states (47 atoms): 60 s on one H100.", "basin hopping on the learned potentials PET-MAD-XS and PET-MAD-S (1.6), 2 runs (64 atoms): 2,047 to 2,692 s each on 16 vCPUs (AMD EPYC).", "random changes to structures, with no calculation: 6 s on 4 vCPUs (AMD EPYC).", "relaxations with a learned potential, and not DFT (64 atoms): 42 s on one shared H100.", "r²SCAN+rVV10 relaxations of a coverage's candidates in our DFT code, with other functionals' single points (64 atoms): 3,591 s on 16 vCPUs (AMD EPYC).", "HSE06 single points in our DFT code, from r²SCAN+rVV10's states (64 atoms): 70 s on one H200."]}